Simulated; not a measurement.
{"formula": "MgCd2Te3", "space_group": "Cc", "property": "band gap under pressure", "method": {"name": "r²SCAN+rVV10, from cells of slightly less and more volume with the shape and atoms relaxed, at 0 K", "program": "dft", "known_error": "In our tests of r²SCAN on nine mostly stiff crystals without moments, the gap's dE/d ln V was on average 1.0 eV from the measured one and its dE/dP 7 meV per GPa, though a soft crystal's error per GPa can be many times that."}, "notes": ["The slopes leave out spin–orbit coupling, which can change them.", "The remaining notes are on the crystal's structure and ground state.", "The gap in r²SCAN+rVV10 is typically 20 to 30% too narrow, by our tests.", "With spin–orbit coupling a gap in r²SCAN+rVV10 is usually too narrow, so it needn't be nearer the real one than the gap without."], "structure": {"cell": {"a": 7.946, "b": 13.766, "c": 7.953, "beta": 109.47}, "sites": [["Mg", "4a", 0, 0.0829, 0], ["Cd", "4a", 0.0007, 0.2493, 0.5018], ["Cd", "4a", 0.0013, 0.4166, 0.0012], ["Te", "4a", 0.3715, 0.0836, 0.1244], ["Te", "4a", 0.3776, 0.2522, 0.6251], ["Te", "4a", 0.3784, 0.4189, 0.1291]], "relaxed_in": "r²SCAN+rVV10", "starting_structure": "a calculated one from the Alexandria database"}, "values": {"gap_slope_with_pressure_meV_per_GPa": 90.4, "gap_slope_with_log_volume_eV": -3.72, "least_direct_gap_slope_with_log_volume_eV": -3.72, "hydrostatic_bulk_modulus_GPa": 41.2}, "ground_state": {"method": "r²SCAN+rVV10", "program": "dft", "energy_above_hull_meV_per_atom": 2, "band_gap_eV": 1.79, "band_gap_with_spin_orbit_eV": 1.53, "magnetic_order": "none"}, "notes_on_the_results": {"notes": ["With 2% less and more volume (steps of 0.02 in ln V), and the shape and atoms relaxed, the pressure changes by +0.86 and −0.79 GPa, which is a bulk modulus of 41.2 GPa. Each 1% of volume changes a by 0.33%, b by 0.34% and c by 0.33%, and the angles too.", "The r²SCAN+rVV10 gap changes by +75 meV when squeezed and by −74 meV when stretched, so dE/d ln V is −3.72 eV and dE/dP is 90.4 meV per GPa.", "The gap stays direct, so the least direct gap has nearly the same slope."]}, "run_times": {"this_property": ["r²SCAN+rVV10 relaxation in a fixed cell, 7 runs (12 atoms, 96 k-points): from 18 s (2 steps) to 39 s (4 steps) on 16 vCPUs (AMD EPYC), summing to 3.4 min.", "r²SCAN+rVV10 single point with band energies, 3 runs (12 atoms, 3×3×3 k-mesh, bands at 48 k-points): 12 to 15 s each on 16 vCPUs (AMD EPYC), summing to 42 s.", "Together these used 66 vCPU-minutes."]}}